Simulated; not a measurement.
{"series": "A free film of anatase (I4₁/amd) TiO2 with (001) faces, 6 layers of cations thick, in a 2×2 cell, at its crystal's own lattice, with n × (O replaced by 2 F) on each face of the cell", "what_changes": "the number n", "about": "These values are gathered from the members' own records, and the series may have further members that aren't given here. A pair of members is compared in the methods that have both. The methods disagree on it if two put it in opposite orders, each by more than any stated margin, and it's otherwise too close to tell if one is within that margin. Signs are counted likewise. A percentage is null where the mean size is within the margin. Agreement between methods doesn't show that they're right.", "quantities": [{"quantity": "the mean surface energy of its two faces, against free HF and H2O at 0 K, in J/m²", "methods_and_checks": ["Single points, in VASP unless another code is named, on r²SCAN+rVV10 structures that the learned potential PET-MAD searched, at 0 K with static nuclei. One-shot HSE06 is HSE06's energy and levels on r²SCAN+rVV10's orbitals, without self-consistency. It hasn't been checked against measurements. A search with twice the effort, from another seed, found a lower form, by over 0.02 J/m², in 3 of 34 films with an ending or moved ions that keep their phase. The largest gain was 0.09 J/m², or 8% of their mean surface energy. The records give the forms so found, but a film with no such start may have missed as much."], "members": [{"member": "n = 1", "r²SCAN+rVV10": 0.704, "r²SCAN": 0.536, "PBEsol": 0.512, "LDA": 0.669, "one-shot HSE06": 0.477}, {"member": "n = 3", "r²SCAN+rVV10": -0.342, "r²SCAN": -0.469, "PBEsol": -0.386, "LDA": -0.386, "one-shot HSE06": -0.426}], "agreement": {"margin": 0.02, "all methods": {"on_each_member's_sign": {"agree": 2, "disagree": 0}, "on_each_pair's_order": {"agree": 1, "disagree": 0}}, "r²SCAN against r²SCAN+rVV10": {"on_each_member's_sign": {"agree": 2, "disagree": 0}, "on_each_pair's_order": {"agree": 1, "disagree": 0}, "mean_difference": -0.147, "mean_absolute_difference_as_percent_of_the_mean_size": 28.2, "mean_absolute_difference_in_changes_between_members_as_percent_of_their_mean_size": 3.9}, "PBEsol against r²SCAN+rVV10": {"on_each_member's_sign": {"agree": 2, "disagree": 0}, "on_each_pair's_order": {"agree": 1, "disagree": 0}, "mean_difference": -0.118, "mean_absolute_difference_as_percent_of_the_mean_size": 22.6, "mean_absolute_difference_in_changes_between_members_as_percent_of_their_mean_size": 14.1}, "LDA against r²SCAN+rVV10": {"on_each_member's_sign": {"agree": 2, "disagree": 0}, "on_each_pair's_order": {"agree": 1, "disagree": 0}, "mean_difference": -0.0395, "mean_absolute_difference_as_percent_of_the_mean_size": 7.6, "mean_absolute_difference_in_changes_between_members_as_percent_of_their_mean_size": 0.9}, "one-shot HSE06 against r²SCAN+rVV10": {"on_each_member's_sign": {"agree": 2, "disagree": 0}, "on_each_pair's_order": {"agree": 1, "disagree": 0}, "mean_difference": -0.155, "mean_absolute_difference_as_percent_of_the_mean_size": 29.7, "mean_absolute_difference_in_changes_between_members_as_percent_of_their_mean_size": 13.7}}}, {"quantity": "the film's energy over the compound's usual crystal, against free HF and H2O at 0 K, in meV per cation", "methods_and_checks": ["Single points, in VASP unless another code is named, on r²SCAN+rVV10 structures that the learned potential PET-MAD searched, at 0 K with static nuclei. One-shot HSE06 is HSE06's energy and levels on r²SCAN+rVV10's orbitals, without self-consistency. It hasn't been checked against measurements. A search with twice the effort, from another seed, found a lower form, by over 0.02 J/m², in 3 of 34 films with an ending or moved ions that keep their phase. The largest gain was 0.09 J/m², or 8% of their mean surface energy. The records give the forms so found, but a film with no such start may have missed as much."], "members": [{"member": "n = 1", "r²SCAN+rVV10": 204.5, "r²SCAN": 116.5, "PBEsol": 88.5, "LDA": 162.4, "one-shot HSE06": 50.8}, {"member": "n = 3", "r²SCAN+rVV10": -105.6, "r²SCAN": -181.5, "PBEsol": -177.7, "LDA": -150.2, "one-shot HSE06": -216.7}], "agreement": {"margin": 3.0, "all methods": {"on_each_member's_sign": {"agree": 2, "disagree": 0}, "on_each_pair's_order": {"agree": 1, "disagree": 0}}, "r²SCAN against r²SCAN+rVV10": {"on_each_member's_sign": {"agree": 2, "disagree": 0}, "on_each_pair's_order": {"agree": 1, "disagree": 0}, "mean_difference": -82.0, "mean_absolute_difference_as_percent_of_the_mean_size": 52.9, "mean_absolute_difference_in_changes_between_members_as_percent_of_their_mean_size": 3.9}, "PBEsol against r²SCAN+rVV10": {"on_each_member's_sign": {"agree": 2, "disagree": 0}, "on_each_pair's_order": {"agree": 1, "disagree": 0}, "mean_difference": -94.0, "mean_absolute_difference_as_percent_of_the_mean_size": 60.7, "mean_absolute_difference_in_changes_between_members_as_percent_of_their_mean_size": 14.2}, "LDA against r²SCAN+rVV10": {"on_each_member's_sign": {"agree": 2, "disagree": 0}, "on_each_pair's_order": {"agree": 1, "disagree": 0}, "mean_difference": -43.3, "mean_absolute_difference_as_percent_of_the_mean_size": 28.0, "mean_absolute_difference_in_changes_between_members_as_percent_of_their_mean_size": 0.8}, "one-shot HSE06 against r²SCAN+rVV10": {"on_each_member's_sign": {"agree": 2, "disagree": 0}, "on_each_pair's_order": {"agree": 1, "disagree": 0}, "mean_difference": -132.0, "mean_absolute_difference_as_percent_of_the_mean_size": 85.4, "mean_absolute_difference_in_changes_between_members_as_percent_of_their_mean_size": 13.7}}}, {"quantity": "the film's gap, in eV", "methods_and_checks": ["Single points, in VASP unless another code is named, on r²SCAN+rVV10 structures that the learned potential PET-MAD searched, at 0 K with static nuclei. One-shot HSE06 is HSE06's energy and levels on r²SCAN+rVV10's orbitals, without self-consistency. The crystals' ionisation energies in HSE06, one-shot or self-consistent, against 9 from photoemission on oxides and GaN: 7% off on average (our mark is 10%), and 3 are too large in size; the changes between them are 71% off (mark 50%), and 24 of 27 go the right way. This missed our marks. A search with twice the effort, from another seed, found a lower form, by over 0.02 J/m², in 3 of 34 films with an ending or moved ions that keep their phase. The largest gain was 0.09 J/m², or 8% of their mean surface energy. The records give the forms so found, but a film with no such start may have missed as much. One-shot gaps are wider than self-consistent ones by 10% in TiO2, 32% in CeO2, and within 5% of them in our other compounds that had both."], "members": [{"member": "n = 1", "r²SCAN+rVV10": 2.32, "one-shot HSE06": 3.84}, {"member": "n = 3", "r²SCAN+rVV10": 2.58, "one-shot HSE06": 4.11}], "agreement": {"margin": 0.05, "one-shot HSE06 against r²SCAN+rVV10": {"on_each_member's_sign": {"agree": 2, "disagree": 0}, "on_each_pair's_order": {"agree": 1, "disagree": 0}, "mean_difference": 1.53, "mean_absolute_difference_as_percent_of_the_mean_size": 62.2, "mean_absolute_difference_in_changes_between_members_as_percent_of_their_mean_size": 3.8}}}, {"quantity": "the crystal's ionisation energy through the film's faces, as their mean, in eV", "methods_and_checks": ["Single points, in VASP unless another code is named, on r²SCAN+rVV10 structures that the learned potential PET-MAD searched, at 0 K with static nuclei. One-shot HSE06 is HSE06's energy and levels on r²SCAN+rVV10's orbitals, without self-consistency. The crystals' ionisation energies in HSE06, one-shot or self-consistent, against 9 from photoemission on oxides and GaN: 7% off on average (our mark is 10%), and 3 are too large in size; the changes between them are 71% off (mark 50%), and 24 of 27 go the right way. This missed our marks. A search with twice the effort, from another seed, found a lower form, by over 0.02 J/m², in 3 of 34 films with an ending or moved ions that keep their phase. The largest gain was 0.09 J/m², or 8% of their mean surface energy. The records give the forms so found, but a film with no such start may have missed as much. One-shot gaps are wider than self-consistent ones by 10% in TiO2, 32% in CeO2, and within 5% of them in our other compounds that had both."], "members": [{"member": "n = 1", "r²SCAN+rVV10": 7.99, "one-shot HSE06": 8.68}, {"member": "n = 3", "r²SCAN+rVV10": 8.98, "one-shot HSE06": 9.67}], "agreement": {"margin": 0.05, "one-shot HSE06 against r²SCAN+rVV10": {"on_each_member's_sign": {"agree": 2, "disagree": 0}, "on_each_pair's_order": {"agree": 1, "disagree": 0}, "mean_difference": 0.69, "mean_absolute_difference_as_percent_of_the_mean_size": 8.1, "mean_absolute_difference_in_changes_between_members_as_percent_of_their_mean_size": 0.0}}}, {"quantity": "the energy of the change from the bare film, against free HF and H2O at 0 K, in eV for each (O replaced by 2 F)", "methods_and_checks": ["Single points, in VASP unless another code is named, on r²SCAN+rVV10 structures that the learned potential PET-MAD searched, at 0 K with static nuclei. One-shot HSE06 is HSE06's energy and levels on r²SCAN+rVV10's orbitals, without self-consistency. It hasn't been checked against measurements. A search with twice the effort, from another seed, found a lower form, by over 0.02 J/m², in 3 of 34 films with an ending or moved ions that keep their phase. The largest gain was 0.09 J/m², or 8% of their mean surface energy. The records give the forms so found, but a film with no such start may have missed as much."], "members": [{"member": "n = 1", "r²SCAN+rVV10": -2.33, "r²SCAN": -2.281, "PBEsol": -2.089, "LDA": -2.346, "one-shot HSE06": -2.163}, {"member": "n = 3", "r²SCAN+rVV10": -2.017, "r²SCAN": -1.952, "PBEsol": -1.761, "LDA": -2.032, "one-shot HSE06": -1.791}], "agreement": {"margin": 0.03, "all methods": {"on_each_member's_sign": {"agree": 2, "disagree": 0}, "on_each_pair's_order": {"agree": 1, "disagree": 0}}, "r²SCAN against r²SCAN+rVV10": {"on_each_member's_sign": {"agree": 2, "disagree": 0}, "on_each_pair's_order": {"agree": 1, "disagree": 0}, "mean_difference": 0.057, "mean_absolute_difference_as_percent_of_the_mean_size": 2.6, "mean_absolute_difference_in_changes_between_members_as_percent_of_their_mean_size": 5.1}, "PBEsol against r²SCAN+rVV10": {"on_each_member's_sign": {"agree": 2, "disagree": 0}, "on_each_pair's_order": {"agree": 1, "disagree": 0}, "mean_difference": 0.249, "mean_absolute_difference_as_percent_of_the_mean_size": 11.4, "mean_absolute_difference_in_changes_between_members_as_percent_of_their_mean_size": 4.8}, "LDA against r²SCAN+rVV10": {"on_each_member's_sign": {"agree": 2, "disagree": 0}, "on_each_pair's_order": {"agree": 1, "disagree": 0}, "mean_difference": -0.0155, "mean_absolute_difference_as_percent_of_the_mean_size": 0.7, "mean_absolute_difference_in_changes_between_members_as_percent_of_their_mean_size": 0.3}, "one-shot HSE06 against r²SCAN+rVV10": {"on_each_member's_sign": {"agree": 2, "disagree": 0}, "on_each_pair's_order": {"agree": 1, "disagree": 0}, "mean_difference": 0.197, "mean_absolute_difference_as_percent_of_the_mean_size": 9.0, "mean_absolute_difference_in_changes_between_members_as_percent_of_their_mean_size": 18.8}}}, {"quantity": "the mean surface stress, in N/m", "methods_and_checks": ["Single points, in VASP unless another code is named, on r²SCAN+rVV10 structures that the learned potential PET-MAD searched, at 0 K with static nuclei. One-shot HSE06 is HSE06's energy and levels on r²SCAN+rVV10's orbitals, without self-consistency. It hasn't been checked against measurements. A search with twice the effort, from another seed, found a lower form, by over 0.02 J/m², in 3 of 34 films with an ending or moved ions that keep their phase. The largest gain was 0.09 J/m², or 8% of their mean surface energy. The records give the forms so found, but a film with no such start may have missed as much."], "members": [{"member": "n = 1", "r²SCAN+rVV10": 1.58}, {"member": "n = 3", "r²SCAN+rVV10": -0.08}]}]}